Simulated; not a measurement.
{"material": "amorphous Si₀.₆B₀.₄O₁.₈ on monolayer WS₂", "family": "amorphous insulators on monolayer channels", "design": {"channel": "WS2", "host": "Si", "guest": "B", "share": 0.4, "nitrogen": 0}, "what": "one periodic stack of amorphous Si₀.₆B₀.₄O₁.₈ and monolayer WS₂, with two interfaces", "formula": "W12B20H8O94S24Si30", "method": "A stack is periodic, with one perfect trigonal prismatic sheet of 12 formula units between the two faces of a film of the insulator. The film was melted and quenched alone by the learned potential PET-MAD, with every mass set to 25 u, and four hydrogens on each face, which extra anions balance (two H₂O in an oxide). Restraints kept it within 21 Å, the anions apart, and each hydrogen on an anion near its face. That potential, with D3's dispersion, laid the sheet on the film and set the stack's height. Then r²SCAN+rVV10 relaxed its atoms for up to about eight steps at Γ, and r²SCAN at one other k-point lined up the sheet and the film's middle by the potentials at their atoms. The insulator's edges are medians over 6 cells of the glass alone, which PET-MAD quenched and r²SCAN relaxed. They are from PBE0 with 1/ε∞ of exact exchange, in one snapshot of PET-MAD's zero-point and 300 K vibrations. The sheet is cut from the 2H crystal, as r²SCAN+rVV10 relaxes that. Its edges are the free sheet's in HSE06, each moved as spin–orbit coupling moves r²SCAN's. The code is our DFT code, but for the crystal, the spin–orbit shifts and the glass's ε∞, which are VASP's.", "check_against_measurements": {"summary": "This method failed its check, against 20 barriers for holes by photoemission on MoS₂ and WS₂ of one or more layers. A change of insulator was 1.31 eV off (root mean square), where 0.5 was allowed and predicting no change gives 1.28. The values were 1.0 eV off, and the worst, one each of TiO₂ and ZnO, 2.5 eV. Three changes of channel on silica were 0.95 eV off, against 0.57. Six conduction edges by internal photoemission were from 0.4 eV too low to 1.4 eV too high. These figures are from before hydrogen was tethered to the anions in the melt. The channel's gap, which the barrier for electrons subtracts, is unchecked, as are the density, the permittivity and the bonds.", "properties": {}}, "caveats": ["The barriers rest on the dipoles of the film's faces, which the potential and the assumed amount of hydrogen set, and the standard errors leave that out. The potential feels no long-range field, and nothing keeps a film unpolarised. So a stack's barriers are for the film's middle, between faces whose own can differ by 2 eV. An insulator that is grown on a sheet may meet it quite differently, and its screening of the sheet's gap isn't included.", "A stack has a gap if r²SCAN gives it over 0.3 eV at its one k-point. The others are averaged in, and the mean is unsound if they are the majority.", "By our own rule, a cell is partly crystallised if its cations' strongest Bragg peak is over half a perfect crystal's. Glassy ones have 0.15 to 0.4 of it, and some lie between.", "The hybrid's gaps of these glasses can miss those of real films by about 2 eV either way. Silica's is 9.9 eV against a measured 8.9 (Afanas'ev and Stesmans, 2000).", "The quick quench leaves defects in some films, such as molecules of water, or silicon with under four anions."], "against_photoemission": "This very pair wasn't compared. In the check's SiO₂ on monolayer WS₂, the barrier for holes is 0.97 eV above one group's measured value. In the check's SiO₂ on multilayer WS₂, the insulator's conduction edge over the channel's valence edge is 0.59 eV above one group's measured value, and the barrier for holes is 0.85 eV above one group's measured value. This design may miss by another amount.", "this_stack": {"electron_barrier_ev": 2.754, "hole_barrier_ev": 5.55, "r2scan_gap_at_one_k_point_ev": 2.487}, "mean_of_all_stacks": {"electron_barrier_ev": 3.089, "hole_barrier_ev": 5.216, "percent_with_a_gap": 93.75}, "partly_crystallised": false, "strongest_bragg_peak_of_the_cations": 0.151, "closest_pair_across_without_hydrogen": {"atoms": "S–O", "angstrom": 3.06}, "hydrogens_on_no_anion": 0, "oxygens_with_two_or_more_hydrogens": 1, "silicons_with_under_four_anions": 0, "quench_ps": 13.8, "structure_from_learned_potential": {"lattice_angstrom": [[10.97, 0.0, 0.0], [-5.485, 9.5, 0.0], [0.0, 0.0, 28.382]], "sites_fractional": [["W", 0.1587, 0.6723, 0.0557], ["S", 0.8261, 0.3404, 0.9998], ["S", 0.8244, 0.339, 0.11], ["W", 0.3248, 0.0058, 0.055], ["S", 0.993, 0.6732, 0.0008], ["S", 0.9912, 0.6727, 0.1105], ["W", 0.1586, 0.1725, 0.0555], ["S", 0.8258, 0.839, 0.0004], ["S", 0.8256, 0.84, 0.1101], ["W", 0.325, 0.5054, 0.0559], ["S", 0.9924, 0.1722, 0.9999], ["S", 0.9918, 0.172, 0.1103], ["W", 0.4918, 0.839, 0.0553], ["S", 0.1592, 0.506, 0.0006], ["S", 0.1582, 0.5051, 0.1107], ["W", 0.492, 0.3396, 0.0552], ["S", 0.1582, 0.0065, 0.0004], ["S", 0.1587, 0.0059, 0.1102], ["W", 0.6586, 0.6728, 0.0553], ["S", 0.3252, 0.3396, 0.0003], ["S", 0.3254, 0.3387, 0.1103], ["W", 0.8253, 0.0061, 0.0549], ["S", 0.4906, 0.6713, 0.001], ["S", 0.4925, 0.6733, 0.1107], ["W", 0.6587, 0.1731, 0.0545], ["S", 0.325, 0.8386, 0.0003], ["S", 0.3258, 0.8403, 0.1102], ["W", 0.8254, 0.5058, 0.0551], ["S", 0.4911, 0.1728, 0.9998], ["S", 0.4916, 0.1727, 0.1098], ["W", 0.9924, 0.8396, 0.0553], ["S", 0.6592, 0.5069, 0.0002], ["S", 0.6585, 0.5062, 0.1102], ["W", 0.9915, 0.3387, 0.0552], ["S", 0.6581, 0.0047, 0.9997], ["S", 0.6586, 0.0079, 0.1093], ["B", 0.345, 0.0602, 0.7981], ["O", 0.6441, 0.522, 0.2725], ["O", 0.3619, 0.5164, 0.4215], ["O", 0.1255, 0.7952, 0.3321], ["O", 0.9051, 0.4198, 0.454], ["B", 0.3709, 0.8745, 0.6565], ["Si", 0.7664, 0.2669, 0.7145], ["O", 0.1562, 0.1241, 0.4242], ["O", 0.0147, 0.1182, 0.7168], ["O", 0.4652, 0.9456, 0.6923], ["B", 0.2844, 0.1773, 0.4054], ["O", 0.939, 0.045, 0.2831], ["B", 0.7577, 0.017, 0.2126], ["O", 0.5168, 0.3617, 0.7045], ["O", 0.2028, 0.16, 0.2031], ["Si", 0.4816, 0.8557, 0.4658], ["O", 0.3527, 0.9407, 0.7986], ["O", 0.8409, 0.4456, 0.8266], ["O", 0.2182, 0.4151, 0.5687], ["O", 0.1382, 0.7587, 0.4844], ["Si", 0.3364, 0.5102, 0.3659], ["O", 0.6123, 0.5622, 0.4549], ["Si", 0.6538, 0.6019, 0.6188], ["Si", 0.9578, 0.9826, 0.7504], ["O", 0.1697, 0.4183, 0.355], ["O", 0.9457, 0.7532, 0.5208], ["O", 0.7953, 0.2803, 0.5352], ["O", 0.6398, 0.7886, 0.9114], ["O", 0.5992, 0.4361, 0.617], ["O", 0.8345, 0.1476, 0.2266], ["O", 0.7706, 0.8614, 0.4219], ["O", 0.9168, 0.368, 0.7422], ["O", 0.1527, 0.3287, 0.6573], ["O", 0.9809, 0.5599, 0.5318], ["O", 0.9529, 0.8855, 0.586], ["Si", 0.4156, 0.3066, 0.7497], ["O", 0.9704, 0.7168, 0.8107], ["Si", 0.0822, 0.1522, 0.4698], ["Si", 0.9098, 0.1114, 0.843], ["B", 0.7138, 0.9597, 0.5535], ["O", 0.9272, 0.1181, 0.4521], ["O", 0.0077, 0.5659, 0.3881], ["O", 0.1674, 0.9, 0.9014], ["O", 0.0644, 0.1896, 0.8679], ["Si", 0.4512, 0.32, 0.3656], ["O", 0.451, 0.4322, 0.2121], ["O", 0.772, 0.0852, 0.5767], ["Si", 0.1659, 0.2217, 0.6935], ["Si", 0.0702, 0.4028, 0.3113], ["O", 0.2771, 0.9254, 0.2683], ["B", 0.8417, 0.2267, 0.5697], ["O", 0.4867, 0.4011, 0.7954], ["O", 0.9541, 0.3149, 0.5974], ["Si", 0.5321, 0.7985, 0.7932], ["O", 0.6861, 0.8936, 0.2012], ["Si", 0.0383, 0.7748, 0.7596], ["O", 0.6618, 0.8754, 0.3399], ["O", 0.3807, 0.7741, 0.6303], ["O", 0.0796, 0.9402, 0.7596], ["Si", 0.5751, 0.3247, 0.6576], ["Si", 0.2973, 0.0653, 0.6339], ["B", 0.2326, 0.9927, 0.8721], ["B", 0.1699, 0.8973, 0.2982], ["O", 0.7462, 0.1207, 0.6945], ["O", 0.1741, 0.7562, 0.7526], ["O", 0.7469, 0.6676, 0.5717], ["O", 0.7488, 0.6678, 0.6652], ["B", 0.8794, 0.766, 0.56], ["O", 0.798, 0.0105, 0.8825], ["O", 0.1596, 0.3082, 0.4921], ["Si", 0.5279, 0.7764, 0.6199], ["B", 0.3592, 0.8647, 0.2619], ["B", 0.9077, 0.5147, 0.4224], ["O", 0.6135, 0.3828, 0.3508], ["O", 0.0795, 0.0441, 0.5089], ["Si", 0.9456, 0.19, 0.2715], ["B", 0.6699, 0.8902, 0.8789], ["B", 0.026, 0.6927, 0.5141], ["O", 0.8708, 0.2268, 0.8249], ["O", 0.3383, 0.8113, 0.4335], ["O", 0.221, 0.1246, 0.6683], ["O", 0.3928, 0.4827, 0.5119], ["O", 0.7152, 0.4507, 0.499], ["Si", 0.8597, 0.5934, 0.8449], ["Si", 0.7587, 0.8234, 0.3666], ["O", 0.7231, 0.3362, 0.6725], ["O", 0.4656, 0.1716, 0.6364], ["O", 0.7753, 0.9377, 0.5146], ["O", 0.3668, 0.7392, 0.7811], ["Si", 0.0187, 0.6292, 0.3361], ["O", 0.8323, 0.8482, 0.7229], ["O", 0.6382, 0.8668, 0.6612], ["Si", 0.8479, 0.4244, 0.5069], ["O", 0.8635, 0.5884, 0.3186], ["O", 0.27, 0.9092, 0.6467], ["B", 0.9872, 0.9693, 0.3071], ["Si", 0.7021, 0.5397, 0.3265], ["O", 0.3856, 0.8659, 0.5098], ["O", 0.4094, 0.4279, 0.3415], ["O", 0.576, 0.8739, 0.8441], ["Si", 0.4714, 0.5684, 0.4651], ["B", 0.2764, 0.8107, 0.4769], ["O", 0.6788, 0.2376, 0.7653], ["O", 0.907, 0.0142, 0.7996], ["B", 0.7107, 0.5238, 0.4606], ["O", 0.6341, 0.9902, 0.4522], ["O", 0.9099, 0.2626, 0.3164], ["B", 0.8348, 0.7372, 0.7014], ["O", 0.1023, 0.9712, 0.2889], ["O", 0.9169, 0.8926, 0.3453], ["Si", 0.5545, 0.5446, 0.8251], ["Si", 0.0822, 0.032, 0.5655], ["O", 0.0556, 0.1487, 0.5891], ["O", 0.3014, 0.0919, 0.8412], ["O", 0.7093, 0.5869, 0.8428], ["Si", 0.7762, 0.9764, 0.4594], ["O", 0.5931, 0.8491, 0.5698], ["O", 0.5151, 0.7307, 0.4729], ["O", 0.9198, 0.625, 0.8978], ["Si", 0.8312, 0.3235, 0.7936], ["O", 0.0985, 0.333, 0.2632], ["B", 0.2558, 0.4006, 0.5242], ["O", 0.0742, 0.5489, 0.3015], ["O", 0.5613, 0.6682, 0.7921], ["O", 0.4091, 0.2919, 0.4226], ["B", 0.5403, 0.4841, 0.2431], ["O", 0.6841, 0.6551, 0.3561], ["O", 0.8124, 0.5623, 0.4254], ["O", 0.4629, 0.8887, 0.2934], ["O", 0.3164, 0.1569, 0.3589], ["O", 0.2337, 0.0546, 0.5815], ["O", 0.6251, 0.9121, 0.7537], ["O", 0.5187, 0.6247, 0.6194], ["O", 0.4576, 0.5219, 0.8719], ["O", 0.3419, 0.7849, 0.2232], ["O", 0.3812, 0.1475, 0.7615], ["O", 0.9256, 0.694, 0.7176], ["O", 0.539, 0.7, 0.2664], ["Si", 0.6203, 0.961, 0.7008], ["O", 0.2735, 0.3084, 0.7359], ["O", 0.3989, 0.6642, 0.3438], ["Si", 0.096, 0.3056, 0.6037], ["B", 0.2983, 0.813, 0.7765], ["Si", 0.5172, 0.7823, 0.3098], ["H", 0.2817, 0.2538, 0.2087], ["H", 0.5797, 0.7558, 0.2379], ["H", 0.2666, 0.7733, 0.2028], ["H", 0.1989, 0.1053, 0.2302], ["H", 0.3596, 0.4518, 0.869], ["H", 0.5533, 0.7012, 0.9054], ["H", 0.061, 0.1784, 0.9017], ["H", 0.0036, 0.7163, 0.9027]]}, "structure_after_r2scan": {"lattice_angstrom": [[10.97, 0.0, 0.0], [-5.485, 9.5, 0.0], [0.0, 0.0, 28.382]], "sites_fractional": [["W", 0.1555, 0.7331, 0.0536], ["S", 0.822, 0.4, 0.9981], ["S", 0.8225, 0.4, 0.1087], ["W", 0.3228, 0.0675, 0.0534], ["S", 0.9892, 0.7335, 0.9984], ["S", 0.9889, 0.7334, 0.1088], ["W", 0.1562, 0.2337, 0.0534], ["S", 0.8234, 0.9004, 0.9985], ["S", 0.8242, 0.9004, 0.1085], ["W", 0.3225, 0.5673, 0.0537], ["S", 0.9888, 0.2329, 0.998], ["S", 0.9897, 0.234, 0.1083], ["W", 0.4896, 0.9003, 0.054], ["S", 0.156, 0.5671, 0.9982], ["S", 0.1553, 0.5663, 0.1089], ["W", 0.4894, 0.4007, 0.0535], ["S", 0.1561, 0.0675, 0.9978], ["S", 0.1567, 0.0675, 0.1088], ["W", 0.6563, 0.734, 0.0536], ["S", 0.3227, 0.401, 0.9981], ["S", 0.3225, 0.4004, 0.1087], ["W", 0.8227, 0.0665, 0.0535], ["S", 0.489, 0.7341, 0.9987], ["S", 0.4895, 0.7333, 0.1092], ["W", 0.6559, 0.2334, 0.0535], ["S", 0.3229, 0.8999, 0.9986], ["S", 0.3222, 0.9006, 0.1088], ["W", 0.8222, 0.5667, 0.0535], ["S", 0.4896, 0.234, 0.9982], ["S", 0.4894, 0.234, 0.1088], ["W", 0.9902, 0.9007, 0.0534], ["S", 0.656, 0.5677, 0.998], ["S", 0.6557, 0.5671, 0.1089], ["W", 0.9889, 0.4002, 0.0532], ["S", 0.6556, 0.0662, 0.9983], ["S", 0.6568, 0.0677, 0.1091], ["B", 0.3312, 0.0295, 0.7976], ["O", 0.6347, 0.5249, 0.267], ["O", 0.3557, 0.5039, 0.4247], ["O", 0.1209, 0.8103, 0.3301], ["O", 0.8952, 0.4033, 0.4425], ["B", 0.3757, 0.8488, 0.6597], ["Si", 0.7604, 0.2394, 0.7189], ["O", 0.1729, 0.1059, 0.4265], ["O", 0.9969, 0.0652, 0.7218], ["O", 0.4686, 0.9171, 0.696], ["B", 0.2971, 0.1718, 0.4044], ["O", 0.9447, 0.0688, 0.2903], ["B", 0.7786, 0.0356, 0.2126], ["O", 0.5027, 0.3396, 0.7056], ["O", 0.1043, 0.1715, 0.2164], ["Si", 0.4918, 0.8548, 0.4688], ["O", 0.3408, 0.9118, 0.8009], ["O", 0.8378, 0.395, 0.8356], ["O", 0.2275, 0.3656, 0.5747], ["O", 0.1578, 0.7819, 0.4935], ["Si", 0.3349, 0.5136, 0.3689], ["O", 0.6089, 0.5516, 0.4577], ["Si", 0.6541, 0.5741, 0.6184], ["Si", 0.9492, 0.9313, 0.756], ["O", 0.1698, 0.4356, 0.3561], ["O", 0.9235, 0.7155, 0.5131], ["O", 0.8133, 0.2689, 0.5263], ["O", 0.6655, 0.7496, 0.9086], ["O", 0.5972, 0.4075, 0.6185], ["O", 0.8614, 0.1688, 0.2217], ["O", 0.7723, 0.8458, 0.4222], ["O", 0.911, 0.3426, 0.7459], ["O", 0.1236, 0.2735, 0.6598], ["O", 0.9944, 0.5465, 0.5183], ["O", 0.96, 0.8408, 0.5835], ["Si", 0.4009, 0.2738, 0.7505], ["O", 0.9751, 0.6504, 0.8035], ["Si", 0.0943, 0.127, 0.4717], ["Si", 0.9146, 0.0737, 0.8469], ["B", 0.7173, 0.9393, 0.5533], ["O", 0.9405, 0.0981, 0.4547], ["O", 0.0017, 0.5749, 0.3829], ["O", 0.0934, 0.8935, 0.8933], ["O", 0.0705, 0.1549, 0.8707], ["Si", 0.4536, 0.3231, 0.363], ["O", 0.4051, 0.382, 0.2233], ["O", 0.763, 0.0699, 0.5711], ["Si", 0.144, 0.1727, 0.6968], ["Si", 0.0838, 0.4261, 0.3085], ["O", 0.2888, 0.955, 0.2714], ["B", 0.8475, 0.21, 0.5625], ["O", 0.468, 0.3675, 0.7963], ["O", 0.9616, 0.2903, 0.5907], ["Si", 0.54, 0.774, 0.7959], ["O", 0.7052, 0.9087, 0.206], ["Si", 0.0448, 0.7327, 0.7557], ["O", 0.6653, 0.8828, 0.3434], ["O", 0.3892, 0.7532, 0.632], ["O", 0.076, 0.8947, 0.7626], ["Si", 0.5675, 0.2996, 0.661], ["Si", 0.2921, 0.0334, 0.6377], ["B", 0.1825, 0.9771, 0.8662], ["B", 0.1733, 0.9177, 0.2978], ["O", 0.7461, 0.0984, 0.6959], ["O", 0.19, 0.7325, 0.7472], ["O", 0.7399, 0.6369, 0.5699], ["O", 0.7542, 0.6415, 0.6634], ["B", 0.8718, 0.7302, 0.5555], ["O", 0.8006, 0.986, 0.8873], ["O", 0.1738, 0.2809, 0.4953], ["Si", 0.536, 0.7546, 0.6221], ["B", 0.3894, 0.9164, 0.2665], ["B", 0.898, 0.5077, 0.4151], ["O", 0.6125, 0.3856, 0.3443], ["O", 0.0868, 0.0139, 0.5097], ["Si", 0.9842, 0.2155, 0.2638], ["B", 0.681, 0.8578, 0.8812], ["B", 0.0287, 0.6827, 0.5087], ["O", 0.8802, 0.1851, 0.8225], ["O", 0.3479, 0.8211, 0.4386], ["O", 0.204, 0.08, 0.6716], ["O", 0.3938, 0.4774, 0.5155], ["O", 0.7169, 0.432, 0.4951], ["Si", 0.862, 0.5523, 0.8428], ["Si", 0.7605, 0.8223, 0.3656], ["O", 0.713, 0.3114, 0.6791], ["O", 0.4587, 0.1449, 0.6412], ["O", 0.7811, 0.9138, 0.5156], ["O", 0.3776, 0.7228, 0.783], ["Si", 0.0191, 0.643, 0.331], ["O", 0.8244, 0.7943, 0.7294], ["O", 0.646, 0.8447, 0.6636], ["Si", 0.8532, 0.4089, 0.4974], ["O", 0.8631, 0.5933, 0.3109], ["O", 0.2725, 0.8808, 0.6504], ["B", 0.9878, 0.9836, 0.3081], ["Si", 0.7009, 0.5429, 0.3199], ["O", 0.4055, 0.8721, 0.5145], ["O", 0.404, 0.4293, 0.3431], ["O", 0.5849, 0.8445, 0.8473], ["Si", 0.4684, 0.5588, 0.4674], ["B", 0.2925, 0.823, 0.4831], ["O", 0.676, 0.1988, 0.7705], ["O", 0.9068, 0.9633, 0.8068], ["B", 0.7068, 0.5112, 0.4594], ["O", 0.6482, 0.9837, 0.4557], ["O", 0.9272, 0.2868, 0.3063], ["B", 0.8387, 0.7004, 0.7008], ["O", 0.1011, 0.9863, 0.2867], ["O", 0.9182, 0.8954, 0.3445], ["Si", 0.5567, 0.5127, 0.8246], ["Si", 0.0814, 0.9952, 0.566], ["O", 0.0355, 0.0997, 0.5893], ["O", 0.2784, 0.066, 0.8371], ["O", 0.7156, 0.5492, 0.8327], ["Si", 0.7855, 0.9603, 0.4608], ["O", 0.6036, 0.8269, 0.5723], ["O", 0.5136, 0.7219, 0.4743], ["O", 0.9196, 0.6048, 0.8949], ["Si", 0.8308, 0.284, 0.7979], ["O", 0.1348, 0.37, 0.2634], ["B", 0.2643, 0.3733, 0.5283], ["O", 0.0901, 0.574, 0.2984], ["O", 0.5592, 0.6378, 0.794], ["O", 0.4208, 0.2896, 0.4205], ["B", 0.5132, 0.4564, 0.2453], ["O", 0.6852, 0.6563, 0.3518], ["O", 0.8017, 0.5523, 0.422], ["O", 0.4535, 0.8995, 0.3056], ["O", 0.3221, 0.1579, 0.3565], ["O", 0.2341, 0.028, 0.5847], ["O", 0.6363, 0.8879, 0.7563], ["O", 0.5217, 0.6009, 0.6214], ["O", 0.478, 0.4935, 0.8754], ["O", 0.4282, 0.8997, 0.2222], ["O", 0.3776, 0.1173, 0.7604], ["O", 0.9401, 0.6654, 0.7108], ["O", 0.5254, 0.7186, 0.2685], ["Si", 0.6258, 0.9366, 0.7038], ["O", 0.2534, 0.266, 0.7379], ["O", 0.4094, 0.6736, 0.3516], ["Si", 0.0875, 0.2598, 0.6042], ["B", 0.3049, 0.7911, 0.7761], ["Si", 0.5153, 0.7952, 0.3155], ["H", 0.1969, 0.2548, 0.2141], ["H", 0.5836, 0.7798, 0.2423], ["H", 0.3706, 0.9046, 0.1977], ["H", 0.1223, 0.0987, 0.2281], ["H", 0.3838, 0.4127, 0.8777], ["H", 0.5758, 0.6638, 0.9057], ["H", 0.0686, 0.1456, 0.9047], ["H", 0.9746, 0.7068, 0.8995]]}, "definitions": "The barrier for holes is the channel's valence edge less the insulator's, and that for electrons is the insulator's conduction edge less the channel's. By our own rule, the glass's valence edge passes over one filled level for every 20 anions, which in oxides usually puts it 0.2 to 0.7 eV under the highest, and with nitrogen can put it further. Its conduction edge passes over up to as many empty levels that are spread over fewer than ten atoms.", "run_times": ["r²SCAN and HSE06 on the channel in our DFT code, 2 runs (3 to 12 atoms): 22 to 28 s each on 16 vCPUs (AMD EPYC, Intel Xeon).", "melt, quench and vibrations of the glass with PET-MAD, 6 runs (126 atoms): 2,717 to 3,313 s each on 4 vCPUs (AMD EPYC).", "r²SCAN relaxation of the glass in our DFT code, 6 runs (126 atoms): 132 to 753 s each on 16 vCPUs (AMD EPYC, Intel Xeon).", "levels of the glass in our DFT code, once with HSE06 and twice with dielectric-dependent PBE0, 6 runs (126 atoms): 256 to 640 s each on 16 vCPUs (AMD EPYC, Intel Xeon).", "melt and quench of the film with PET-MAD, 16 runs (152 atoms): 2,325 to 2,898 s each on 4 vCPUs (AMD EPYC).", "relaxation of the sheet on the film with PET-MAD and D3, 16 runs (188 atoms): 467 to 766 s each on 4 vCPUs (AMD EPYC).", "r²SCAN+rVV10 relaxation of the stack in our DFT code, 16 runs (188 atoms): 66 to 157 s each on 16 vCPUs (AMD EPYC, Intel Xeon)."]}